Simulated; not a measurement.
{"formula": "RhIn2Sn", "space_group": "Cmcm", "property": "relaxed structure and formation energy", "method": {"name": "r²SCAN", "program": "dft", "known_error": "On alloys and other crystals with few anions or none in our tests, it missed measured formation enthalpies by 0.05 eV per atom and volumes by 1.5% on average. Its competing phases and elements may have used any of our builds. Put on one zero, their energies agreed within 0.13 meV per atom in nine of ten, but about one magnetic run in fifty ended in another state."}, "notes": ["A learned potential took the relaxation's first steps, and DFT finished it. No distortion of lower symmetry was looked for, except any that an order of spins or orbitals brings, so the crystal may be unstable against one.", "The values with spin–orbit coupling rest on a further run, with no atom moved. All the others leave it out.", "The hull is built from a list of measured and predicted phases of these elements, in the same method. Most of those were relaxed by a learned potential and then loosely by DFT, which in a few left the potential's cell as it was.", "In our tests the cohesive energies of 22 transition metals missed by 0.4 eV per atom on average, and a compound carries its elements' errors in proportion.", "The states at the Fermi level are averaged over about 0.1 eV.", "The formation energy is relative to fcc Rh, tetragonal In and grey Sn.", "Our list of phases has no other structure of this formula, so none was compared.", "r²SCAN puts grey tin, the reference for Sn, about 0.1 eV per atom too far below white tin, the metal (against the real difference in Mehl et al., arXiv:2010.07168). So a metal's formation energy can be about 0.1 eV too high for each Sn atom, as our fit to measured intermetallics also finds, with a wide scatter. That changes its energy above the hull only where elemental Sn is a competing phase."], "values": {"formation_energy_eV_per_atom": -0.266, "energy_above_hull_meV_per_atom": 118, "cohesive_energy_eV_per_atom": 3.64, "band_gap_eV": 0.0, "states_at_fermi_level_per_eV_per_atom": 0.33, "unenhanced_sommerfeld_coefficient_mJ_per_K2_per_mol_of_atoms": 0.79, "density_g_per_cm3": 8.91, "volume_Å3_per_atom": 21.03, "magnetic_order": "none", "formation_energy_with_spin_orbit_eV_per_atom": -0.266, "band_gap_with_spin_orbit_eV": 0.0, "states_at_fermi_level_with_spin_orbit_per_eV_per_atom": 0.34, "dimensions_of_bonding": 3, "is_polar": false, "nearest_neighbours_Å": {"Rh–Sn": 2.77, "Rh–In": 2.78}, "neighbours": {"Rh": "3 Sn (1 at 2.77 and 2 at 2.79 Å) and 6 In (4 at 2.78 and 2 at 2.97 Å)", "In": "3 Rh (2 at 2.78 and 1 at 2.97 Å), 3 In (1 at 2.83 and 2 at 2.98 Å) and 5 Sn (1 at 3.27, 2 at 3.36 and 2 at 3.40 Å)", "Sn": "3 Rh (1 at 2.77 and 2 at 2.79 Å) and 10 In (2 at 3.27, 4 at 3.36 and 4 at 3.40 Å)"}, "shortest_distances_of_other_pairs_Å": {"Rh–Rh": 3.96, "Sn–Sn": 3.96}, "lowest_mixture_of_other_formulas": [{"formula": "RhIn3", "space_group": "P4_2/mnm", "share_of_atoms": 0.5, "formation_energy_eV_per_atom": -0.392, "structure_is_from": "the Materials Project"}, {"formula": "Rh3In3Sn4", "space_group": "Im-3m", "share_of_atoms": 0.417, "formation_energy_eV_per_atom": -0.452, "structure_is_from": "our own calculations"}, {"formula": "Sn", "share_of_atoms": 0.083}], "energy_above_that_mixture_meV_per_atom": 118}, "structure": {"cell": {"a": 3.959, "b": 9.483, "c": 8.964}, "sites": [["Rh", "4c", 0, 0.2215, 0.25], ["In", "8f", 0, 0.3579, 0.5483], ["Sn", "4c", 0, 0.9293, 0.25]], "relaxed_in": "r²SCAN", "before_relaxation": {"source": "a calculated one from the Alexandria database", "space_group": "Cmcm", "cell": {"a": 3.875, "b": 9.705, "c": 9.169}, "sites": [["Rh", "4c", 0, 0.2242, 0.25], ["In", "8f", 0, 0.3596, 0.5481], ["Sn", "4c", 0, 0.9307, 0.25]]}}, "notes_on_the_results": {"notes": ["No lower state came from starting with parallel or opposed spins."]}, "run_times": {"relaxation_and_ground_state": ["The learned potential PET-MAD, first guess at the structure, which DFT may not use (8 atoms): 13 s on 4 vCPUs (AMD EPYC).", "r²SCAN single point, 6 runs (8 atoms): from 15 s (192 k-points, light settings) to 42 s (192 k-points, spin-polarised, light settings) on 4 vCPUs (Intel Xeon), summing to 2.5 min.", "r²SCAN single point, 4 runs (16 atoms, 96 k-points, spin-polarised, light settings): 13 to 22 s each on 16 vCPUs (Intel Xeon), summing to 66 s.", "r²SCAN relaxation, 2 runs (8 atoms): 10 s (240 k-points, 6 steps) and 28 s (640 k-points, 5 steps) on 16 vCPUs (Intel Xeon).", "r²SCAN single point with band energies (8 atoms, 320 k-points, bands at 242 k-points): 25 s on 16 vCPUs (Intel Xeon).", "r²SCAN single point with density of states (8 atoms, 108 k-points, 864-point k-mesh for the density of states): 28 s on 4 vCPUs (Intel Xeon).", "r²SCAN+SOC single point with density of states (8 atoms, 108 k-points, 864-point k-mesh for the density of states): 21 s on 16 vCPUs (Intel Xeon).", "Together these used 53 vCPU-minutes."]}}